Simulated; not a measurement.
{"formula": "LiGaSe2", "space_group": "Pna2_1", "property": "relaxed structure and ground state", "method": {"name": "LAK", "program": "VASP 6.6.1", "in_general": "The crystal is relaxed with density functional theory in VASP, a plane-wave PAW code, using LAK, a meta-GGA functional, with spin. DFT starts from a learned potential's guess (PET-MAD or PET-OMat) where that lies near the starting structure, and from the starting structure too where the guess goes far. A few collinear magnetic orders are tried wherever a moment survives, and the relaxation keeps the starting symmetry unless such an order lowers it. All this is at 0 K, for perfectly ordered crystals, without zero-point energy, spin–orbit coupling, a Hubbard U or long-range dispersion forces. VASP gives the energies, forces and stresses, and our own optimiser moves the atoms and the cell, with the stress corrected for the finite cutoff."}, "values": {"volume_Å3_per_atom": 24.26, "density_g_per_cm3": 4.01, "formation_energy_eV_per_atom": -1.066, "band_gap_eV": 2.88, "least_direct_gap_eV": 2.88, "magnetic_order": "none"}, "structure": {"cell": {"a": 6.96, "b": 8.348, "c": 6.681}, "sites": [["Li", "4a", 0.0877, 0.1237, 0], ["Ga", "4a", 0.0734, 0.626, -0.0002], ["Se", "4a", 0.0683, 0.6183, 0.3669], ["Se", "4a", 0.0932, 0.1337, 0.3842]], "relaxed_in": "LAK", "starting_structure": "a measured one from the Crystallography Open Database", "before_relaxation": {"space_group": "Pna2_1", "cell": {"a": 6.832, "b": 8.237, "c": 6.535}, "sites": [["Li", "4a", 0.09, 0.122, 0], ["Ga", "4a", 0.073, 0.6259, 0.0049], ["Se", "4a", 0.0661, 0.6186, 0.3727], ["Se", "4a", 0.0936, 0.1348, 0.3884]]}}, "measured": ["Measured at an unlisted temperature: a = 6.832 Å, b = 8.237 Å and c = 6.535 Å (Isaenko et al., Crystal Research and Technology 38, 379, 2003; COD 1531591). The relaxed volume is 5.5% larger. In the measured cell, the relaxed fractional coordinates put every atom within 0.04 Å of its measured place."], "notes_on_the_results": {"notes": ["Relaxed LiGaSe₂: space group Pna2_1, 16 atoms in the primitive cell, 24.26 Å³ per atom, 4.01 g/cm³", "Neighbours: Li has 4 Se (1 at 2.55, 2 at 2.57 and 1 at 2.61 Å) [LiSe₄ tetrahedron]. Ga has 4 Se (1 at 2.43, 1 at 2.44 and 2 at 2.45 Å) [GaSe₄ tetrahedron]. Se1 has 2 Ga at 2.43 and 2.45 Å and 2 Li at 2.55 and 2.57 Å. Se2 has 2 Ga at 2.44 and 2.45 Å and 2 Li at 2.57 and 2.61 Å. The shortest Li–Ga distance is 3.97 Å.", "Formation energy: −1.066 eV per atom, from bcc Li (space group Im-3m), α-Ga (space group Cmce) and trigonal Se (space group P3_121).", "Magnetism: no moments survive from a start with parallel spins.", "Band gap (LAK): 2.88 eV, direct, at Γ."]}, "run_times": {"this_calculation": ["VASP, LAK single point, 2 runs (16 atoms): 5.7 min (3×3×3 k-mesh, spin-polarised, light settings) and 11 min (54 k-points) on 4 vCPUs (AMD EPYC).", "The learned potential PET-OMat, finite-difference Hessian to precondition DFT's relaxation (16 atoms): 8 s on 4 vCPUs (AMD EPYC).", "VASP, LAK relaxation (16 atoms, 3×3×3 k-mesh, 9 steps): 19 min on 16 vCPUs (AMD EPYC).", "VASP, LAK single point with band energies (16 atoms, 36 k-points, bands at 77 k-points): 8.5 min on 16 vCPUs (AMD EPYC).", "Together these used 8.3 vCPU-hours."]}}